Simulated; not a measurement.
{"fragment": "CHOH", "formula": "CH2O", "covered_by": "(MeCp)*, 3 in the cell, or 1.9 a nm²", "abbreviations": {"MeCp": "methylcyclopentadienyl, C6H7"}, "face": "Ru(0001)", "about": "Part of a network of reactions for the thermal atomic layer deposition of Ru on itself. The slab was cut from the crystal at rev-vdW-DF2's lattice (a = 2.711, c = 4.276 Å), and is 6.4 Å thick, with its lowest 50% of atoms held. In rev-vdW-DF2's tests of this slab with Cl, CO and an adatom, a finer k-mesh than the energies' moved an energy of adsorption by up to 0.01 eV (0.5%), a wider cell (where the site was the same) by 0.01 eV (0.6%), and more held layers by 0.07 eV (3.3%), where the percentages are of those energies' mean size.", "method": "Plane-wave PAW DFT in our DFT code. rev-vdW-DF2 made the structures and vibrations, from starts that learned potentials proposed, and r²SCAN+rVV10, optB88-vdW and RPBE are single points on those structures. optB88-vdW is close kin to rev-vdW-DF2, so their agreement shows little. RPBE has no dispersion, so it binds large fragments too weakly, to the slab and to each other. A star marks what is adsorbed. Energies are electronic, with no zero-point energy unless they say so. PET-MAD ran with D3 dispersion. The slab is Ru100, with its lowest 50 atoms held, in a cell of 1.59 nm² by 22.5 Å, with a dipole correction. Its k-mesh is 2×2 shifted for structures and 3×3 shifted for energies, which are extrapolated from a Gaussian smearing of 0.2 eV. Each energy had a search for lower electronic states. rev-vdW-DF2's also tested for a magnet, and the other methods have spin only where it found one. In a bond or a structure the slab's atoms are marked (s) and the layer's (l), and z is from the slab's highest atom under the layer alone. Atoms count as bonded within 1.22 times the sum of their covalent radii plus 0.1 Å, and hollows of different stacking aren't told apart. Wavenumbers are with the slab held still, so by the reduced mass the stretch of a bond to one of its atoms is too low, by up to about half where that atom is much the lighter. The layer is held still too, so the stretch of a heavy atom's bond to one of its light atoms can be several times too low. The layer's copies are spectators, and whatever the equation names is added to them. Every structure has that same count, which stay whole on the slab but are arranged anew, and its energy is taken against the layer alone, as its own search arranged it, which needn't be the lowest way. What is added can squeeze the spectators into the rest of a small cell, which can cost more than on a wide face at this coverage. Only a metal atom that is added, bare or in a complex, may bond to spectators, and not if one of its ligands is their like. Any other bond to one counts as another species, and so as another step. Whether such a layer would form, or last at a process's temperature, isn't tested here.", "the_layer_alone_in_rev-vdW-DF2": {"copies_by_their_bonds": {"C to 1 Ru (×5)": 2, "C to 1 Ru (×4); C to 2 Ru": 1}}, "known_errors": ["Against 9 binding energies of H, O and small molecules on Ru, Rh and Ir, derived from measurements, the mean absolute error was 0.33 eV (29% of the mean size) in rev-vdW-DF2, 0.49 (43%) in r²SCAN+rVV10, 0.33 (29%) in optB88-vdW and 0.29 (25%) in RPBE. In rev-vdW-DF2, all of them were too strong. RPBE's error is mostly that of NH₃ and two alkanes, which it binds too weakly or not at all. In rev-vdW-DF2, 7 differences between them of over 0.2 eV (0.61 on average) were 25% off, and 100% had the right sign. So rev-vdW-DF2 missed our pass mark (0.2 eV and 25%, with differences under 50% off and 85% right in sign). Trends between faces are barely tested. No measured case had a halogen, a precursor or a large ligand, or was on Mo or a compound.", "That check is of clean faces. Among spectators only two values were checked, water's binding among O on Ru and CO's barrier to burning among O on Rh (with 0.44 of a layer, against the measured 0.5), and the mean absolute error was 0.18 eV (20% of the mean size) in rev-vdW-DF2, 0.33 (37%) in r²SCAN+rVV10, 0.18 (21%) in optB88-vdW and 0.27 (30%) in RPBE. These are too few for a pass.", "A lower arrangement may exist. A fragment that is no step's reactant has seldom had such a start.", "Of 161 random states and tops on covered faces, a search twice as long from another seed found one lower by over 0.1 eV for 29 (18%), by 1.12 eV at most, and only a higher one for 25. It found one for 1 of the 2 that had none.", "In 14 random cases with no spin in the narrower cells, VASP's r²SCAN+rVV10 gave the saddles' heights over their two ends within 0.008 eV of this program's on average (1.0% of their mean size), and 0.04 eV at worst."], "search": "The learned potential PET-MAD relaxed 73 starts, and then 32 changes to the lowest. Another learned potential relaxed the lowest again. DFT relaxed 4 of the proposed structures.", "reaction": "CH4(g) + H2O(g) → CHOH* + 2 H2(g)", "its_energy_eV": {"covered": {"rev-vdW-DF2": 1.21, "r²SCAN+rVV10": 1.27, "optB88-vdW": 1.21, "RPBE": 2.1, "range": "0.89 eV, 61% of their mean size (0.06 eV without RPBE)", "signs": "agree"}, "clean": {"rev-vdW-DF2": 1.15, "r²SCAN+rVV10": 1.19, "optB88-vdW": 1.17, "RPBE": 1.98}}, "rise_from_the_clean_face_eV": {"rev-vdW-DF2": 0.07, "r²SCAN+rVV10": 0.08, "optB88-vdW": 0.05, "RPBE": 0.13, "range": "0.08 eV, of values near zero (0.03 eV without RPBE)", "signs": "agree"}, "in_rev-vdW-DF2": {"bonded": "C to 2 Ru; O to 1 Ru", "bonded_on_the_clean_face": "C to 2 Ru; O to 1 Ru", "bonds_to_the_slab_Å": {"C1–Ru(s)": [2.05, 2.08], "O3–Ru(s)": [2.24]}, "own_bonds_Å": {"C1–H2": 1.11, "C1–O3": 1.5, "O3–H4": 0.98}, "bader_charge_e": -0.48, "bader_charges_e": {"C1": -0.03, "H2": 0.02, "O3": -1.01, "H4": 0.54}, "work_function_eV": {"the_layer_alone": 3.84, "with_it": 3.75}, "wavenumbers_cm-1": "173 184 312 381 514 561 621 722 1094 1190 2897 3480", "to_the_nearest_spectators_Å": ["H2–H(l) 2.57", "O3–H(l) 3.10", "O3–H(l) 3.40"], "structure_Å": "C1 0.00 0.00 1.50; H2 0.01 -0.67 2.38; O3 0.00 1.40 2.02; H4 0.91 1.59 2.35; Ru(s) -1.30 -0.26 -0.06; Ru(s) 1.40 -0.29 -0.02; Ru(s) 0.02 2.09 -0.11; H(l) -2.12 -2.10 2.53; H(l) -1.93 3.77 2.51; H(l) -3.38 1.71 2.27"}, "notes": ["Some of the clean face's values are from a cell of another width."], "doubts": ["Some of these results are doubtful; see the notes after them."], "notes_on_the_results": {"doubts": ["In rev-vdW-DF2 1 of 4 starts of CHOH* didn't stay as they were. The lowest of those became COH* + H*, 0.71 eV below the given state, which may be short-lived.", "In rev-vdW-DF2 1 of 4 starts of CHOH* on the clean face didn't stay as they were. The lowest of those became COH* + H*, 0.90 eV below the given state, which may be short-lived."]}, "run_times": ["a search for a fragment's layers with the learned potential PET-MAD (217 atoms): 6,153 s on 16 vCPUs (AMD EPYC).", "anneals by molecular dynamics, and relaxations with a learned potential, and not DFT (139 atoms): 61 s on one shared H100.", "relaxations with a learned potential, and not DFT, 2 runs (139 to 143 atoms): 1 to 2 s each on one shared H100.", "rev-vdW-DF2 relaxation of a slab in our DFT code, 8 runs (139 to 143 atoms): 289 to 1,002 s each on 16 vCPUs (AMD EPYC, Intel Xeon).", "rev-vdW-DF2 single point on a slab in our DFT code, with a search for lower electronic states, 4 runs (139 to 143 atoms): 71 to 1,580 s each on 16 vCPUs (AMD EPYC, Intel Xeon).", "a search for a fragment's poses with the learned potential PET-MAD (104 atoms): 357 s on 16 vCPUs (Intel Xeon).", "a search for a fragment's poses among spectators with the learned potential PET-MAD (143 atoms): 614 s on 16 vCPUs (Intel Xeon).", "r²SCAN+rVV10 single point on a slab in our DFT code, with a search for lower electronic states, 2 runs (139 to 143 atoms): 377 to 390 s each on 16 vCPUs (AMD EPYC).", "optB88-vdW single point on a slab in our DFT code, with a search for lower electronic states, 2 runs (139 to 143 atoms): 111 to 137 s each on 16 vCPUs (AMD EPYC, Intel Xeon).", "RPBE single point on a slab in our DFT code, with a search for lower electronic states, 2 runs (139 to 143 atoms): 64 to 139 s each on 16 vCPUs (AMD EPYC, Intel Xeon).", "rev-vdW-DF2 force constants of an adsorbate by finite differences in our DFT code (143 atoms): 833 s on 16 vCPUs (Intel Xeon)."]}